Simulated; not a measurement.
{"subject": "Diffusion of Cl along the Σ5 (210)[001] symmetric tilt boundary of Mo (bcc)", "series": ["Solutes and the host's own atoms diffusing along the Σ5 (210)[001] symmetric tilt boundary of Mo (bcc), in which the moving element changes", "Diffusion of Cl along grain boundaries of Mo (bcc), in which the boundary changes", "Diffusion of Cl along the Σ5 (210)[001] symmetric tilt boundary of metals, in which the host changes"], "method": "Plane-wave PAW r²SCAN, at a cutoff of 450 eV, with no spin–orbit coupling, zero-point energy, tunnelling or entropy. The periodic cell has 146 sites and one defect, 7.0 Å from its images. Its size is fixed, as are the atoms at its second boundary, 13.1 Å away. The perfect crystal's cell has 128 sites, and meshes that are about as dense. A learned potential proposed the defect's forms and the hops between them, some of several atoms at once, within about 4.5 Å of the boundary. An optimiser of ours then relaxed on r²SCAN's forces the forms that might be lowest, and the forms and saddles of the lowest routes, aiming at 0.03 eV/Å, on 4 k-points and with a Gaussian smearing of 0.25 eV. Those runs had no spin. It passed by those of the host's hops that the potential, corrected by the case's DFT results, put about 0.3 eV or more under their route's top. For some lesser hop it found only a path that stays under the route's top, and no saddle. Hops in which atoms pass from site to site in a ring round the cell were left out. Each relaxed hop was traced from end to end, in steps that move no atom by more than about 1 Å, so a short one may have no points but its ends and its top. No frequencies were calculated. Each energy is a single point on 24 k-points, with a search for lower electronic states, extrapolated from a smearing of 0.15 eV. There the program solves a few k-points and interpolates to the rest, and the search's trials take a coarser mesh. The other methods are such single points on r²SCAN's deciding structures, on 24 k-points, scaled to their own volume of Mo: PBEsol (390 eV, lengths × 0.9932) and RPBE (390 eV, lengths × 1.008). Lengths, charges and moments are r²SCAN's. A route is a chain of hops that carries Cl on without end, at least partly along the named direction, and its migration barrier is its highest point over that defect's lowest form. A guest and its vacancy or extra atom travel together, within about half the cell's width, so routes on which they part are left out. Each activation energy counts from the lowest state in its own cell, so where the boundary binds the mover it can have a higher one than the crystal and still carry more. An activation energy adds the cost of forming that defect from the lowest state of Cl in the same cell, with the host's atoms taken from or given to the perfect crystal.", "known_errors": "In random cases without a gap, a second search, twice as hard and on another potential, changed the easiest direction's value by 0.03 eV on average (2% of the mean value), and by over 0.1 eV in 4 of 32, and the other direction's by 0.02 eV on average (1% of the mean value), and by over 0.1 eV in 3 of 32. In tests, mostly of metals' grain boundaries, a new search in a cell of about twice the area changed the easiest direction's value by 0.15 eV on average (8% of the mean value), and by over 0.1 eV in 7 of 12, and the other direction's by 0.13 eV on average (6% of the mean value), and by over 0.1 eV in 3 of 11. One ordered boundary or interface at 0 K isn't a real one, which is more disordered and has many routes.", "lab_check": "This sort missed its lab check, of activation energies in metals. Differences between guests in one metal were off by 0.41 eV, or 148% of their measured size. Differences between metals' self-diffusion were off by 0.50 eV, or 54% of their measured size. Most guests' measurements are of the triple product, which includes segregation, and were compared with the route's top over the guest in the perfect crystal. The median of three of our higher-energy boundaries stood for a polycrystal. Each was taken in its easiest direction, though a real polycrystal needs the harder ones too.", "clean_boundary": {"method": "r²SCAN", "crystal": "bcc", "sigma": 5, "disorientation_deg": 36.87, "energy_J_m2": 2.16, "excess_volume_A": 0.24, "work_of_separation_J_m2": 4.6, "roomiest_hole_radius_A": 2.07, "roomiest_hole_radius_in_the_bulk_A": 1.76, "repeat_in_coincidence_cells": 4, "found_by": "A search of 8,089 trials on interatomic potentials, ranked by the learned PET-MAD, varied the grains' slide, the boundary's number of atoms and its repeat, at the crystal's composition. r²SCAN relaxed the lowest candidates, and this is the lowest of those that ended soundly, or the simplest that ties with it. Another form lies within 3% of its energy."}, "doubts": ["Some of these results are doubtful; see the notes after them."], "in_the_perfect_crystal": [{"defect": "Cl on a site", "searched": {"PET-MAD": {"starts": 5, "forms": 1}, "r²SCAN": {"forms": 1}}, "forms": [{"form": "A", "Cl": {"neighbours_A": {"Mo": [2.49, 2.49, 2.49, 2.49]}, "next_atom_beyond_those_A": 2.77, "Voronoi_volume_A3": 15.7, "from_the_nearest_Mo_site_A": 0.47, "Bader_charge_e": -0.8}, "over_the_lowest_form_eV": {"r²SCAN": 0.0}}], "lowest_form_over_the_lowest_state_of_Cl_here_eV": {"r²SCAN": 0.0, "PBEsol": 0.0, "RPBE": 0.0}}, {"defect": "Cl in place of Mo, with one Mo vacancy", "not_calculated": "The learned potential put this defect's forms, and any routes that it found, over 1 eV above another's."}, {"defect": "Cl as an interstitial, or on a site beside an interstitial Mo atom", "searched": {"PET-MAD": {"starts": 42, "forms": 2, "paths": 99}, "r²SCAN": {"forms": 2, "paths": 4, "further_tops_looked_at": 4}}, "forms": [{"form": "A", "Cl": {"neighbours_A": {"Mo": [2.17, 2.17, 2.17, 2.17]}, "next_atom_beyond_those_A": 2.86, "Voronoi_volume_A3": 12.3, "from_the_nearest_Mo_site_A": 1.76, "Bader_charge_e": -0.99}, "over_the_lowest_form_eV": {"r²SCAN": 0.0}}], "lowest_form_over_the_lowest_state_of_Cl_here_eV": {"r²SCAN": 2.98, "PBEsol": 3.1, "RPBE": 2.92}, "main_hops": [{"hop": 1, "between_forms": ["A", "A"], "atoms_that_move_A": [["Cl", 1.11]], "Cl_at_the_top": {"neighbours_A": {"Mo": [2.15, 2.15, 2.17, 2.38, 2.4]}, "next_atom_beyond_those_A": 2.9, "Voronoi_volume_A3": 12.5, "Bader_charge_e": -0.99}, "top_over_its_two_ends_eV": {"r²SCAN": [0.09, 0.09]}, "top_over_the_lowest_form_eV": {"r²SCAN": 0.09}}], "lowest_route_in_any_direction": {"hops_in_a_repeat": 3, "repeat_A": 2.74, "highest_hop": 1, "migration_barrier_eV": {"r²SCAN": 0.09, "PBEsol": 0.06, "RPBE": 0.08}}}], "at_the_boundary": [{"defect": "Cl on a site", "searched": {"PET-MAD": {"starts": 43, "forms": 28}, "r²SCAN": {"forms": 3}}, "forms": [{"form": "A", "Cl": {"height_A": 0.0, "neighbours_A": {"Mo": [2.43, 2.43, 2.48, 2.48, 2.56, 2.56]}, "next_atom_beyond_those_A": 3.26, "Voronoi_volume_A3": 15.7, "from_the_nearest_Mo_site_A": 0.74, "Bader_charge_e": -0.88}, "over_the_lowest_form_eV": {"r²SCAN": 0.0}}, {"form": "B", "Cl": {"height_A": 0.01, "neighbours_A": {"Mo": [2.43, 2.43, 2.49, 2.49, 2.56, 2.56]}, "next_atom_beyond_those_A": 3.27, "Voronoi_volume_A3": 15.8, "from_the_nearest_Mo_site_A": 0.89, "Bader_charge_e": -0.87}, "over_the_lowest_form_eV": {"r²SCAN": 0.06}}], "lowest_form_over_the_lowest_state_of_Cl_here_eV": {"r²SCAN": 0.0, "PBEsol": 0.0, "RPBE": 0.0}}, {"defect": "Cl in place of Mo, with one Mo vacancy", "searched": {"PET-MAD": {"starts": 329, "forms": 341, "paths": 980}, "r²SCAN": {"forms": 61, "paths": 47, "further_tops_looked_at": 28}}, "forms": [{"form": "A", "Cl": {"height_A": 0.0, "neighbours_A": {"Mo": [2.49, 2.49, 2.51, 2.52]}, "next_atom_beyond_those_A": 3.27, "Voronoi_volume_A3": 19.8, "from_the_nearest_Mo_site_A": 1.19, "Bader_charge_e": -0.77}, "emptiest_Mo_site_before_it_was_emptied": {"height_A": 0.0, "neighbours_A": {"Mo": [2.51, 2.51, 2.59, 2.59, 2.83, 2.83, 2.86, 2.86]}, "next_atom_beyond_those_A": 3.3, "Voronoi_volume_A3": 16.4}, "nearest_atom_to_that_site_now_A": 1.63, "Cl_to_that_A": 1.63, "over_the_lowest_form_eV": {"r²SCAN": 0.0}}, {"form": "B", "Cl": {"height_A": 0.05, "neighbours_A": {"Mo": [2.47, 2.5, 2.53, 2.55]}, "next_atom_beyond_those_A": 3.01, "Voronoi_volume_A3": 19.2, "from_the_nearest_Mo_site_A": 0.95, "Bader_charge_e": -0.78}, "emptiest_Mo_site_before_it_was_emptied": {"height_A": 0.29, "neighbours_A": {"Mo": [2.51, 2.57, 2.59, 2.64, 2.72, 2.76, 2.78, 2.94, 3.03]}, "next_atom_beyond_those_A": 3.26, "Voronoi_volume_A3": 15.8}, "nearest_atom_to_that_site_now_A": 1.83, "Cl_to_that_A": 2.02, "over_the_lowest_form_eV": {"r²SCAN": 0.05}}, {"form": "C", "Cl": {"height_A": 0.04, "neighbours_A": {"Mo": [2.47, 2.5, 2.53, 2.53]}, "next_atom_beyond_those_A": 3.03, "Voronoi_volume_A3": 19.3, "from_the_nearest_Mo_site_A": 1.36, "Bader_charge_e": -0.78}, "emptiest_Mo_site_before_it_was_emptied": {"height_A": 0.29, "neighbours_A": {"Mo": [2.51, 2.57, 2.59, 2.64, 2.72, 2.76, 2.78, 2.94, 3.03]}, "next_atom_beyond_those_A": 3.26, "Voronoi_volume_A3": 15.8}, "nearest_atom_to_that_site_now_A": 1.45, "Cl_to_that_A": 1.45, "over_the_lowest_form_eV": {"r²SCAN": 0.06}}, {"form": "D", "Cl": {"height_A": 0.47, "neighbours_A": {"Mo": [2.53, 2.6, 2.62, 2.69, 2.77, 2.83, 3.05]}, "next_atom_beyond_those_A": 3.46, "Voronoi_volume_A3": 19.8, "from_the_nearest_Mo_site_A": 1.16, "Bader_charge_e": -0.76}, "emptiest_Mo_site_before_it_was_emptied": {"height_A": 1.48, "neighbours_A": {"Mo": [2.7, 2.71, 2.72, 2.8, 2.8, 2.82, 2.87, 3.15, 3.2, 3.26, 3.27, 3.29, 3.33, 3.33]}, "next_atom_beyond_those_A": 3.55, "Voronoi_volume_A3": 17.6}, "nearest_atom_to_that_site_now_A": 1.7, "Cl_to_that_A": 1.7, "over_the_lowest_form_eV": {"r²SCAN": 0.94}}, {"form": "E", "Cl": {"height_A": 0.85, "neighbours_A": {"Mo": [2.49, 2.52, 2.53, 2.54, 2.6]}, "next_atom_beyond_those_A": 3.14, "Voronoi_volume_A3": 18.4, "from_the_nearest_Mo_site_A": 1.07, "Bader_charge_e": -0.77}, "emptiest_Mo_site_before_it_was_emptied": {"height_A": 0.29, "neighbours_A": {"Mo": [2.51, 2.57, 2.59, 2.64, 2.72, 2.76, 2.78, 2.94, 3.03]}, "next_atom_beyond_those_A": 3.26, "Voronoi_volume_A3": 15.8}, "nearest_atom_to_that_site_now_A": 1.53, "Cl_to_that_A": 2.66, "host_atoms_well_off_their_sites": 1, "over_the_lowest_form_eV": {"r²SCAN": 1.04}}, {"form": "F", "Cl": {"height_A": 0.05, "neighbours_A": {"Mo": [2.41, 2.43, 2.45, 2.47, 2.51, 2.54]}, "next_atom_beyond_those_A": 3.21, "Voronoi_volume_A3": 15.5, "from_the_nearest_Mo_site_A": 1.07, "Bader_charge_e": -0.91}, "emptiest_Mo_site_before_it_was_emptied": {"height_A": 1.05, "neighbours_A": {"Mo": [2.58, 2.65, 2.65, 2.66, 2.69, 2.72, 2.86, 2.94, 3.05, 3.11, 3.13, 3.18, 3.3]}, "next_atom_beyond_those_A": 4.13, "Voronoi_volume_A3": 15.7}, "nearest_atom_to_that_site_now_A": 2.44, "Cl_to_that_A": 3.52, "host_atoms_well_off_their_sites": 1, "over_the_lowest_form_eV": {"r²SCAN": 1.17}}, {"form": "G", "Cl": {"height_A": 0.04, "neighbours_A": {"Mo": [2.41, 2.43, 2.46, 2.47, 2.51, 2.54]}, "next_atom_beyond_those_A": 3.22, "Voronoi_volume_A3": 15.6, "from_the_nearest_Mo_site_A": 0.72, "Bader_charge_e": -0.91}, "emptiest_Mo_site_before_it_was_emptied": {"height_A": 1.04, "neighbours_A": {"Mo": [2.57, 2.63, 2.65, 2.65, 2.69, 2.79, 2.83, 3.03, 3.06, 3.11, 3.13, 3.17, 3.32]}, "next_atom_beyond_those_A": 4.13, "Voronoi_volume_A3": 15.8}, "nearest_atom_to_that_site_now_A": 2.47, "Cl_to_that_A": 3.48, "over_the_lowest_form_eV": {"r²SCAN": 1.19}}, {"form": "H", "Cl": {"height_A": 0.03, "neighbours_A": {"Mo": [2.41, 2.43, 2.46, 2.46, 2.5, 2.54]}, "next_atom_beyond_those_A": 3.22, "Voronoi_volume_A3": 15.6, "from_the_nearest_Mo_site_A": 1.11, "Bader_charge_e": -0.91}, "emptiest_Mo_site_before_it_was_emptied": {"height_A": 1.01, "neighbours_A": {"Mo": [2.57, 2.58, 2.64, 2.65, 2.72, 2.75, 2.8, 3.01, 3.05, 3.17, 3.19]}, "next_atom_beyond_those_A": 3.34, "Voronoi_volume_A3": 16.0}, "nearest_atom_to_that_site_now_A": 2.45, "Cl_to_that_A": 3.43, "host_atoms_well_off_their_sites": 1, "over_the_lowest_form_eV": {"r²SCAN": 1.19}}, {"form": "I", "Cl": {"height_A": 0.57, "neighbours_A": {"Mo": [2.31, 2.33, 2.36, 2.43, 2.48]}, "next_atom_beyond_those_A": 3.37, "Voronoi_volume_A3": 16.5, "from_the_nearest_Mo_site_A": 1.89, "Bader_charge_e": -0.88}, "emptiest_Mo_site_before_it_was_emptied": {"height_A": 1.04, "neighbours_A": {"Mo": [2.57, 2.63, 2.65, 2.65, 2.69, 2.79, 2.83, 3.03, 3.06, 3.11, 3.13, 3.17, 3.32]}, "next_atom_beyond_those_A": 4.13, "Voronoi_volume_A3": 15.8}, "nearest_atom_to_that_site_now_A": 2.35, "Cl_to_that_A": 2.81, "host_atoms_well_off_their_sites": 2, "over_the_lowest_form_eV": {"r²SCAN": 1.42}}, {"form": "J", "Cl": {"height_A": 1.15, "neighbours_A": {"Mo": [2.43, 2.56, 2.59, 2.78, 2.88]}, "next_atom_beyond_those_A": 3.26, "Voronoi_volume_A3": 20.6, "from_the_nearest_Mo_site_A": 0.98, "Bader_charge_e": -0.74}, "emptiest_Mo_site_before_it_was_emptied": {"height_A": 1.01, "neighbours_A": {"Mo": [2.57, 2.58, 2.64, 2.65, 2.72, 2.75, 2.8, 3.01, 3.05, 3.17, 3.19]}, "next_atom_beyond_those_A": 3.34, "Voronoi_volume_A3": 16.0}, "nearest_atom_to_that_site_now_A": 2.04, "Cl_to_that_A": 2.08, "over_the_lowest_form_eV": {"r²SCAN": 1.45}}], "main_hops": [{"hop": 1, "between_forms": ["G", "I"], "atoms_that_move_A": [["Mo", 1.44], ["Cl", 1.41]], "Cl_at_the_top": {"height_A": 0.54, "neighbours_A": {"Mo": [2.32, 2.32, 2.36, 2.42, 2.56]}, "next_atom_beyond_those_A": 3.4, "Voronoi_volume_A3": 16.5, "Bader_charge_e": -0.88}, "top_over_its_two_ends_eV": {"r²SCAN": [0.49, 0.26]}, "top_over_the_lowest_form_eV": {"r²SCAN": 1.68}}, {"hop": 2, "between_forms": ["C", "I"], "atoms_that_move_A": [["Mo", 2.54], ["Cl", 1.44]], "Cl_at_the_top": {"height_A": 0.54, "neighbours_A": {"Mo": [2.32, 2.33, 2.36, 2.42, 2.56]}, "next_atom_beyond_those_A": 3.41, "Voronoi_volume_A3": 16.5, "Bader_charge_e": -0.89}, "top_over_its_two_ends_eV": {"r²SCAN": [1.62, 0.26]}, "top_over_the_lowest_form_eV": {"r²SCAN": 1.68}}, {"hop": 3, "between_forms": ["H", "F"], "atoms_that_move_A": [["Mo", 2.31]], "Mo_at_the_top": {"height_A": 0.05, "neighbours_A": {"Mo": [2.6, 2.62, 2.79, 2.85, 3.09, 3.17, 3.25], "Cl": [2.98]}, "next_atom_beyond_those_A": 3.3, "Voronoi_volume_A3": 20.3, "Bader_charge_e": 0.19}, "top_over_its_two_ends_eV": {"r²SCAN": [0.6, 0.61]}, "top_over_the_lowest_form_eV": {"r²SCAN": 1.79}}, {"hop": 4, "between_forms": ["one that isn't listed", "one that isn't listed"], "atoms_that_move_A": [["Mo", 2.94]], "Mo_at_the_top": {"height_A": 1.24, "neighbours_A": {"Cl": [2.46], "Mo": [2.69, 2.7, 2.86, 2.88, 2.93, 3.05, 3.12, 3.16, 3.17]}, "next_atom_beyond_those_A": 3.44, "Voronoi_volume_A3": 19.1, "Bader_charge_e": 0.27}, "top_over_the_lowest_form_eV": {"r²SCAN": 1.97}}, {"hop": 5, "between_forms": ["J", "E"], "atoms_that_move_A": [["Mo", 2.01], ["Mo", 1.32]], "Mo_at_the_top": {"height_A": 0.41, "neighbours_A": {"Mo": [2.45, 2.63, 2.64, 2.66, 2.73, 2.93, 3.13]}, "next_atom_beyond_those_A": 3.24, "Voronoi_volume_A3": 18.3, "Bader_charge_e": 0.04}, "top_over_its_two_ends_eV": {"r²SCAN": [0.58, 0.99]}, "top_over_the_lowest_form_eV": {"r²SCAN": 2.04}}, {"hop": 6, "between_forms": ["B", "D"], "atoms_that_move_A": [["Mo", 2.76], ["Mo", 2.47], ["Cl", 1.19]], "Cl_at_the_top": {"height_A": 0.06, "neighbours_A": {"Mo": [2.41, 2.45, 2.46, 2.47, 2.64, 2.85, 3.03]}, "next_atom_beyond_those_A": 3.33, "Voronoi_volume_A3": 16.6, "Bader_charge_e": -0.87}, "top_over_its_two_ends_eV": {"r²SCAN": [2.0, 1.1]}, "top_over_the_lowest_form_eV": {"r²SCAN": 2.04}}], "lowest_route_along_[001]": {"hops_in_a_repeat": 25, "repeat_A": {"[001]": 12.6, "[1-20]": 0.0}, "highest_hop": 3, "migration_barrier_eV": {"r²SCAN": 1.79, "PBEsol": 1.45, "RPBE": 1.67}}, "lowest_route_along_[1-20]": {"hops_in_a_repeat": 19, "repeat_A": {"[001]": 0.0, "[1-20]": 7.04}, "highest_hop": 6, "migration_barrier_eV": {"r²SCAN": 2.04, "PBEsol": 1.94, "RPBE": 1.88}}}, {"defect": "Cl as an interstitial, or on a site beside an interstitial Mo atom", "searched": {"PET-MAD": {"starts": 348, "forms": 164, "paths": 623}, "r²SCAN": {"forms": 15, "paths": 18, "further_tops_looked_at": 19}}, "forms": [{"form": "A", "Cl": {"height_A": 0.5, "neighbours_A": {"Mo": [2.31, 2.31, 2.39, 2.4, 2.4]}, "next_atom_beyond_those_A": 2.88, "Voronoi_volume_A3": 14.6, "from_the_nearest_Mo_site_A": 1.88, "Bader_charge_e": -0.91}, "over_the_lowest_form_eV": {"r²SCAN": 0.0}}, {"form": "B", "Cl": {"height_A": 0.51, "neighbours_A": {"Mo": [2.31, 2.31, 2.4, 2.4, 2.4]}, "next_atom_beyond_those_A": 2.88, "Voronoi_volume_A3": 14.6, "from_the_nearest_Mo_site_A": 1.88, "Bader_charge_e": -0.91}, "over_the_lowest_form_eV": {"r²SCAN": 0.02}}, {"form": "C", "Cl": {"height_A": 0.51, "neighbours_A": {"Mo": [2.31, 2.32, 2.4, 2.4, 2.4]}, "next_atom_beyond_those_A": 2.87, "Voronoi_volume_A3": 14.6, "from_the_nearest_Mo_site_A": 1.94, "Bader_charge_e": -0.91}, "host_atoms_well_off_their_sites": 2, "over_the_lowest_form_eV": {"r²SCAN": 0.06}}, {"form": "D", "Cl": {"height_A": 0.51, "neighbours_A": {"Mo": [2.29, 2.3, 2.35, 2.5, 2.55, 2.66, 2.72]}, "next_atom_beyond_those_A": 3.36, "Voronoi_volume_A3": 14.0, "from_the_nearest_Mo_site_A": 1.79, "Bader_charge_e": -0.94}, "over_the_lowest_form_eV": {"r²SCAN": 0.32}}, {"form": "E", "Cl": {"height_A": 0.33, "neighbours_A": {"Mo": [2.36, 2.39, 2.41, 2.44, 2.47, 2.75]}, "next_atom_beyond_those_A": 3.14, "Voronoi_volume_A3": 16.0, "from_the_nearest_Mo_site_A": 1.34, "Bader_charge_e": -0.87}, "Mo_atom_farthest_off_a_site": {"height_A": 0.08, "neighbours_A": {"Mo": [2.34, 2.45, 2.5, 2.59, 2.71, 2.83, 2.95], "Cl": [2.75]}, "next_atom_beyond_those_A": 3.09, "Voronoi_volume_A3": 15.1, "from_the_nearest_Mo_site_A": 1.56}, "Cl_to_that_A": 2.75, "host_atoms_well_off_their_sites": 1, "over_the_lowest_form_eV": {"r²SCAN": 2.65}}], "main_hops": [{"hop": 1, "between_forms": ["C", "A"], "atoms_that_move_A": [["Cl", 1.9], ["Mo", 1.15], ["Mo", 1.12], ["Mo", 0.88]], "Cl_at_the_top": {"height_A": 0.19, "neighbours_A": {"Mo": [2.24, 2.25, 2.39, 2.41, 2.52]}, "next_atom_beyond_those_A": 3.05, "Voronoi_volume_A3": 14.5, "Bader_charge_e": -0.94}, "top_over_its_two_ends_eV": {"r²SCAN": [0.57, 0.63]}, "top_over_the_lowest_form_eV": {"r²SCAN": 0.63}}, {"hop": 2, "between_forms": ["B", "D"], "atoms_that_move_A": [["Cl", 1.84]], "Cl_at_the_top": {"height_A": 0.19, "neighbours_A": {"Mo": [2.24, 2.26, 2.39, 2.4, 2.53]}, "next_atom_beyond_those_A": 3.04, "Voronoi_volume_A3": 14.5, "Bader_charge_e": -0.94}, "top_over_its_two_ends_eV": {"r²SCAN": [0.63, 0.32]}, "top_over_the_lowest_form_eV": {"r²SCAN": 0.65}}, {"hop": 3, "between_forms": ["B", "one that isn't listed"], "atoms_that_move_A": [["Cl", 1.83]], "Cl_at_the_top": {"height_A": 0.21, "neighbours_A": {"Mo": [2.24, 2.25, 2.39, 2.43, 2.51]}, "next_atom_beyond_those_A": 3.06, "Voronoi_volume_A3": 14.5, "Bader_charge_e": -0.94}, "top_over_the_lowest_form_eV": {"r²SCAN": 0.65}}, {"hop": 4, "between_forms": ["one that isn't listed", "C"], "atoms_that_move_A": [["Cl", 1.84]], "Cl_at_the_top": {"height_A": 0.21, "neighbours_A": {"Mo": [2.24, 2.25, 2.39, 2.43, 2.52]}, "next_atom_beyond_those_A": 3.06, "Voronoi_volume_A3": 14.5, "Bader_charge_e": -0.94}, "top_over_the_lowest_form_eV": {"r²SCAN": 0.67}}, {"hop": 5, "between_forms": ["C", "E"], "atoms_that_move_A": [["Mo", 2.54], ["Cl", 2.42], ["Mo", 1.61]], "Cl_at_the_top": {"height_A": 0.12, "neighbours_A": {"Mo": [2.28, 2.28, 2.29, 2.31]}, "next_atom_beyond_those_A": 2.92, "Voronoi_volume_A3": 14.7, "Bader_charge_e": -0.91}, "top_over_its_two_ends_eV": {"r²SCAN": [2.76, 0.17]}, "top_over_the_lowest_form_eV": {"r²SCAN": 2.82}}], "lowest_route_along_[001]": {"hops_in_a_repeat": 9, "repeat_A": {"[001]": 12.6, "[1-20]": 0.0}, "highest_hop": 4, "migration_barrier_eV": {"r²SCAN": 0.67, "PBEsol": 0.69, "RPBE": 0.62}}, "lowest_route_along_[1-20]": {"highest_hop": 5, "migration_barrier_eV": {"r²SCAN": 2.82, "PBEsol": 2.77, "RPBE": 2.55}}}], "result": {"in the perfect crystal": {"carried_in_r²SCAN_by": "Cl as an interstitial, or on a site beside an interstitial Mo atom", "activation_energy_eV": {"r²SCAN": 3.07, "PBEsol": 3.16, "RPBE": 2.99}}, "along [001]": {"carried_in_r²SCAN_by": "Cl as an interstitial, or on a site beside an interstitial Mo atom", "activation_energy_eV": {"r²SCAN": 1.42, "PBEsol": 1.36, "RPBE": 1.31}}, "along [1-20]": {"carried_in_r²SCAN_by": "Cl in place of Mo, with one Mo vacancy", "activation_energy_eV": {"r²SCAN": 2.81, "PBEsol": 2.88, "RPBE": 2.54}}, "segregation_energy_eV_negative_if_bound": {"r²SCAN": -2.73, "PBEsol": -2.37, "RPBE": -2.36}, "easiest_top_over_the_lowest_state_in_the_perfect_crystal_eV": {"r²SCAN": -1.3, "PBEsol": -1.0, "RPBE": -1.05}, "easiest_direction_less_the_perfect_crystal_eV": {"r²SCAN": -1.64, "PBEsol": -1.8, "RPBE": -1.69}, "agreement": "The methods agree on the sign. In r²SCAN, PBEsol and RPBE the activation energy is lower along the boundary. They span 0.16 eV, or 9% of the largest.", "with_the_segregation_energy_counted": {"about": "That difference plus the segregation energy is the change in the activation energy of the flux of Cl, while it's dilute and in equilibrium with the perfect crystal. A strongly bound one soon fills its sites, and then gains less.", "easiest_direction_less_the_perfect_crystal_eV": {"r²SCAN": -4.37, "PBEsol": -4.17, "RPBE": -4.05}, "agreement": "The methods agree on the sign. In r²SCAN, PBEsol and RPBE that flux has a lower activation energy along the boundary. They span 0.32 eV, or 7% of the largest."}, "log10_rates": {"about": "The common logarithm of (kT/h) exp(−E/kT), per second, with that activation energy as E. The prefactor is assumed, and entropies and correlation are left out, so it may be off by a few powers of ten.", "at_100_C": {"easiest direction": {"r²SCAN": -6.3, "PBEsol": -5.5, "RPBE": -4.8, "spread": 1.5}, "perfect crystal": {"r²SCAN": -28.6, "PBEsol": -29.8, "RPBE": -27.5, "spread": 2.3}}, "at_400_C": {"easiest direction": {"r²SCAN": 2.5, "PBEsol": 3.0, "RPBE": 3.3, "spread": 0.8}, "perfect crystal": {"r²SCAN": -9.8, "PBEsol": -10.5, "RPBE": -9.2, "spread": 1.3}}}}, "structures": {"of": "Cl as an interstitial, or on a site beside an interstitial Mo atom, at the boundary, relaxed in r²SCAN", "cell_A": [[12.6031, 0.0, 0.0], [0.0, 7.0453, 0.0], [0.0, 0.0, 26.1918]], "boundary_at_z_A": 13.1, "symbols": "Mo Mo Mo Mo Mo Mo Mo Mo Mo Mo Mo Mo Mo Mo Mo Mo Mo Mo Mo Mo Mo Mo Mo Mo Mo Mo Mo Mo Mo Mo Mo Mo Mo Mo Mo Mo Mo Mo Mo Mo Mo Mo Mo Mo Mo Mo Mo Mo Mo Mo Mo Mo Mo Mo Mo Mo Mo Mo Mo Mo Mo Mo Mo Mo Mo Mo Mo Mo Mo Mo Mo Mo Mo Mo Mo Mo Mo Mo Mo Mo Mo Mo Mo Mo Mo Mo Mo Mo Mo Mo Mo Mo Mo Mo Mo Mo Mo Mo Mo Mo Mo Mo Mo Mo Mo Mo Mo Mo Mo Mo Mo Mo Mo Mo Mo Mo Mo Mo Mo Mo Mo Mo Mo Mo Mo Mo Mo Mo Mo Mo Mo Mo Mo Mo Mo Mo Mo Mo Mo Mo Mo Mo Mo Mo Mo Mo Cl", "lowest_form_A": [[9.45, 1.68, 0.0], [4.4, 1.76, 0.13], [6.96, 1.77, 0.29], [11.81, 4.15, 1.01], [2.4, 4.18, 1.03], [8.64, 4.18, 1.04], [5.54, 4.22, 1.05], [0.78, 6.44, 1.41], [10.29, 6.4, 1.43], [3.93, 6.38, 1.48], [7.13, 6.35, 1.51], [11.78, 6.35, 24.68], [2.38, 6.38, 24.72], [8.61, 6.4, 24.76], [5.52, 6.44, 24.79], [0.76, 4.22, 25.15], [10.26, 4.18, 25.15], [3.9, 4.18, 25.16], [7.09, 4.15, 25.18], [11.94, 1.77, 25.9], [1.9, 1.76, 26.06], [11.82, 1.43, 2.27], [2.43, 1.41, 2.36], [8.66, 1.4, 2.44], [5.53, 1.39, 2.47], [0.82, 3.53, 3.02], [10.24, 3.53, 3.03], [3.98, 3.54, 3.06], [7.09, 3.53, 3.08], [11.84, 5.68, 3.64], [2.38, 5.67, 3.68], [8.68, 5.66, 3.7], [5.53, 5.66, 3.73], [0.8, 0.7, 4.38], [10.26, 0.7, 4.4], [3.95, 0.71, 4.43], [7.1, 0.71, 4.45], [11.83, 2.84, 5.09], [2.38, 2.85, 5.12], [8.68, 2.85, 5.15], [5.52, 2.85, 5.18], [0.8, 4.95, 5.78], [10.26, 4.95, 5.79], [3.95, 4.96, 5.83], [7.1, 4.96, 5.84], [11.83, 7.06, 6.48], [2.38, 0.02, 6.5], [8.68, 7.06, 6.52], [5.52, 0.01, 6.57], [0.8, 2.13, 7.2], [10.26, 2.13, 7.2], [3.95, 2.13, 7.24], [7.1, 2.13, 7.25], [11.83, 4.23, 7.85], [2.37, 4.24, 7.9], [8.68, 4.24, 7.91], [5.52, 4.23, 7.96], [0.8, 6.38, 8.6], [10.26, 6.38, 8.6], [3.95, 6.37, 8.66], [7.09, 6.37, 8.67], [11.82, 1.43, 9.31], [2.34, 1.43, 9.3], [8.71, 1.43, 9.31], [5.52, 1.4, 9.38], [0.77, 3.54, 9.98], [10.27, 3.54, 9.99], [3.92, 3.54, 10.03], [7.12, 3.54, 10.04], [11.82, 5.68, 10.57], [2.3, 5.66, 10.66], [8.75, 5.65, 10.68], [5.52, 5.57, 10.76], [0.73, 0.72, 11.6], [10.31, 0.7, 11.62], [3.6, 0.72, 11.49], [7.45, 0.72, 11.5], [11.82, 2.89, 12.06], [2.3, 2.91, 12.04], [8.74, 2.91, 12.04], [5.52, 2.88, 12.01], [0.5, 5.35, 12.87], [10.57, 5.34, 12.9], [2.94, 5.28, 13.18], [8.13, 5.28, 13.2], [5.53, 4.92, 13.6], [0.8, 2.91, 14.13], [10.22, 2.9, 14.14], [3.94, 2.79, 14.16], [7.09, 2.79, 14.17], [11.82, 0.62, 14.51], [2.31, 0.65, 14.56], [8.71, 0.65, 14.58], [5.51, 0.7, 14.91], [0.82, 5.64, 15.44], [10.19, 5.64, 15.46], [3.93, 5.64, 15.6], [7.09, 5.64, 15.61], [11.81, 3.52, 16.14], [2.38, 3.51, 16.17], [8.63, 3.5, 16.18], [5.51, 3.49, 16.26], [0.78, 1.39, 16.79], [10.23, 1.38, 16.8], [3.92, 1.38, 16.89], [7.09, 1.38, 16.9], [11.81, 6.35, 17.51], [2.34, 6.34, 17.56], [8.67, 6.34, 17.57], [5.51, 6.32, 17.64], [0.77, 4.22, 18.24], [10.24, 4.22, 18.25], [3.93, 4.2, 18.31], [7.09, 4.2, 18.32], [11.8, 2.11, 18.92], [2.34, 2.11, 18.96], [8.66, 2.1, 18.97], [5.5, 2.09, 19.01], [0.77, -0.0, 19.63], [10.23, 7.04, 19.64], [3.92, -0.0, 19.7], [7.08, 7.04, 19.72], [11.8, 4.94, 20.34], [2.35, 4.94, 20.37], [8.66, 4.93, 20.39], [5.51, 4.92, 20.42], [0.77, 2.83, 21.01], [10.23, 2.83, 21.03], [3.92, 2.83, 21.08], [7.08, 2.82, 21.11], [11.8, 0.69, 21.73], [2.35, 0.69, 21.77], [8.64, 0.69, 21.79], [5.5, 0.69, 21.81], [0.77, 5.65, 22.46], [10.22, 5.65, 22.48], [3.92, 5.66, 22.52], [7.08, 5.66, 22.55], [11.81, 3.53, 23.11], [2.33, 3.53, 23.14], [8.67, 3.52, 23.16], [5.49, 3.52, 23.18], [0.77, 1.38, 23.72], [10.24, 1.39, 23.74], [3.87, 1.4, 23.83], [7.08, 1.42, 23.93], [5.52, 0.06, 12.6]], "top_of_the_easiest_route_A": [[9.45, 1.68, 0.0], [4.4, 1.76, 0.13], [6.96, 1.77, 0.29], [11.81, 4.15, 1.01], [2.4, 4.18, 1.03], [8.64, 4.18, 1.04], [5.54, 4.22, 1.05], [0.78, 6.44, 1.41], [10.29, 6.4, 1.43], [3.93, 6.38, 1.48], [7.13, 6.35, 1.51], [11.78, 6.35, 24.68], [2.38, 6.38, 24.72], [8.61, 6.4, 24.76], [5.52, 6.44, 24.79], [0.76, 4.22, 25.15], [10.26, 4.18, 25.15], [3.9, 4.18, 25.16], [7.09, 4.15, 25.18], [11.94, 1.77, 25.9], [1.9, 1.76, 26.06], [11.83, 1.43, 2.27], [2.44, 1.42, 2.36], [8.67, 1.41, 2.44], [5.54, 1.4, 2.47], [0.82, 3.55, 3.02], [10.26, 3.55, 3.03], [3.98, 3.56, 3.06], [7.1, 3.55, 3.07], [11.85, 5.69, 3.65], [2.39, 5.69, 3.68], [8.7, 5.68, 3.7], [5.54, 5.68, 3.71], [0.82, 0.73, 4.39], [10.29, 0.72, 4.4], [3.96, 0.73, 4.42], [7.12, 0.72, 4.43], [11.85, 2.87, 5.1], [2.39, 2.87, 5.12], [8.71, 2.87, 5.14], [5.54, 2.88, 5.16], [0.82, 4.98, 5.79], [10.29, 4.97, 5.8], [3.97, 4.99, 5.81], [7.13, 4.99, 5.82], [11.86, 7.09, 6.49], [2.39, 0.04, 6.51], [8.71, 7.09, 6.51], [5.54, 0.05, 6.52], [0.82, 2.16, 7.21], [10.28, 2.15, 7.21], [3.97, 2.17, 7.22], [7.14, 2.16, 7.22], [11.86, 4.26, 7.89], [2.4, 4.28, 7.92], [8.72, 4.26, 7.89], [5.56, 4.29, 7.91], [0.85, 6.39, 8.62], [10.29, 6.41, 8.61], [3.97, 6.41, 8.62], [7.14, 6.41, 8.61], [11.86, 1.44, 9.34], [2.4, 1.45, 9.3], [8.72, 1.46, 9.34], [5.59, 1.48, 9.29], [0.81, 3.59, 10.01], [10.27, 3.58, 9.99], [3.98, 3.65, 9.99], [7.16, 3.59, 10.0], [11.84, 5.7, 10.63], [2.37, 5.67, 10.76], [8.71, 5.72, 10.59], [5.64, 5.71, 10.68], [0.76, 0.74, 11.47], [10.27, 0.75, 11.58], [4.09, 0.93, 11.28], [7.14, 0.73, 11.58], [11.79, 2.91, 12.05], [2.33, 2.87, 11.99], [8.7, 2.9, 12.05], [5.61, 2.95, 12.03], [-0.04, 5.38, 13.09], [10.14, 5.33, 12.78], [2.38, 4.77, 13.71], [7.6, 5.36, 12.98], [5.11, 5.18, 13.27], [0.76, 2.73, 14.16], [10.23, 2.91, 14.13], [3.93, 2.73, 14.17], [7.05, 2.86, 14.14], [11.73, 0.59, 14.52], [2.29, 0.66, 14.82], [8.68, 0.6, 14.51], [5.55, 0.66, 14.72], [0.73, 5.58, 15.61], [10.2, 5.59, 15.38], [3.92, 5.59, 15.68], [7.0, 5.61, 15.5], [11.78, 3.47, 16.17], [2.33, 3.42, 16.28], [8.62, 3.48, 16.16], [5.46, 3.48, 16.21], [0.73, 1.34, 16.88], [10.18, 1.34, 16.78], [3.9, 1.35, 16.9], [7.05, 1.35, 16.82], [11.75, 6.31, 17.55], [2.32, 6.3, 17.63], [8.63, 6.32, 17.53], [5.5, 6.31, 17.61], [0.74, 4.17, 18.3], [10.19, 4.18, 18.24], [3.91, 4.17, 18.33], [7.06, 4.18, 18.28], [11.76, 2.08, 18.95], [2.33, 2.06, 19.01], [8.63, 2.08, 18.95], [5.49, 2.08, 18.99], [0.74, -0.04, 19.68], [10.19, 7.02, 19.64], [3.92, -0.03, 19.71], [7.06, 7.02, 19.68], [11.77, 4.91, 20.36], [2.34, 4.91, 20.4], [8.63, 4.91, 20.37], [5.5, 4.91, 20.41], [0.75, 2.81, 21.04], [10.2, 2.81, 21.03], [3.92, 2.8, 21.1], [7.06, 2.81, 21.09], [11.78, 0.67, 21.75], [2.34, 0.66, 21.78], [8.63, 0.67, 21.78], [5.5, 0.67, 21.81], [0.76, 5.63, 22.48], [10.2, 5.64, 22.47], [3.92, 5.64, 22.52], [7.06, 5.65, 22.53], [11.8, 3.51, 23.12], [2.32, 3.51, 23.15], [8.66, 3.51, 23.15], [5.49, 3.51, 23.18], [0.76, 1.37, 23.73], [10.23, 1.38, 23.75], [3.87, 1.39, 23.84], [7.08, 1.41, 23.92], [3.24, 6.68, 12.89]]}, "notes_on_the_results": {"doubts": ["For Cl in place of Mo, with one Mo vacancy, at the boundary: in this narrow cell it can travel through its periodic image, by a closed row of displaced atoms or by leaving a part of itself behind, which is no lone defect's route. Such forms, and the hops whose proposed paths do so, were set aside. ", "For Cl in place of Mo, with one Mo vacancy, at the boundary: its highest hop along [1-20] moves 3 atoms at once, by 6.4 Å in all, in a cell only 7.0 Å wide, so its barrier may depend on that width.", "For Cl as an interstitial, or on a site beside an interstitial Mo atom, at the boundary: in this narrow cell it can travel through its periodic image, by a closed row of displaced atoms or by leaving a part of itself behind, which is no lone defect's route. Such forms, and the hops whose proposed paths do so, were set aside. ", "For Cl as an interstitial, or on a site beside an interstitial Mo atom, at the boundary: its highest hop along [1-20] moves 3 atoms at once, by 6.6 Å in all, in a cell only 7.0 Å wide, so its barrier may depend on that width."]}, "run_times": ["search for forms and paths on the learned potential PET-MAD, 47 runs (127 to 147 atoms): 3 to 2,321 s each on 8 vCPUs (AMD EPYC, AMD EPYC 9755, Intel Xeon).", "search for forms and paths on the learned potential PET-MAD, 4 runs (145 to 147 atoms): 1,685 to 5,833 s each on 16 vCPUs (AMD EPYC, Intel Xeon).", "r²SCAN relaxations of forms, paths and saddles in the DFT code, 238 runs (128 to 147 atoms): 37 to 8,808 s each on 8 vCPUs (AMD EPYC, AMD EPYC 9755, Intel Xeon).", "r²SCAN single point, with a search for lower electronic states, in the DFT code, 6 runs (128 to 146 atoms): 265 to 1,281 s each on 16 vCPUs (AMD EPYC, Intel Xeon).", "PBEsol stresses of the perfect crystal, for its lattice, in the DFT code (1 atoms): 5 s on 16 vCPUs (AMD EPYC).", "PBEsol single point, with a search for lower electronic states, in the DFT code, 5 runs (128 to 146 atoms): 278 to 737 s each on 16 vCPUs (AMD EPYC, Intel Xeon, Intel Xeon 6975P-C).", "RPBE stresses of the perfect crystal, for its lattice, in the DFT code (1 atoms): 4 s on 16 vCPUs (AMD EPYC).", "RPBE single point, with a search for lower electronic states, in the DFT code, 5 runs (128 to 146 atoms): 209 to 553 s each on 16 vCPUs (AMD EPYC, Intel Xeon, Intel Xeon 6975P-C).", "r²SCAN relaxations of forms, paths and saddles in the DFT code (145 atoms): 3,930 s on 32 vCPUs (AMD EPYC 9755).", "r²SCAN single point, with a search for lower electronic states, in the DFT code, 26 runs (145 to 147 atoms): 41 to 61 s each on one H100.", "PBEsol single point, with a search for lower electronic states, in the DFT code, 10 runs (145 to 147 atoms): 26 to 48 s each on one H100.", "RPBE single point, with a search for lower electronic states, in the DFT code, 10 runs (145 to 147 atoms): 23 to 35 s each on one H100.", "r²SCAN single point, with a search for lower electronic states, in the DFT code (146 atoms): 46 s on one H200.", "PBEsol single point, with a search for lower electronic states, in the DFT code (128 atoms): 24 s on one H200.", "RPBE single point, with a search for lower electronic states, in the DFT code (128 atoms): 18 s on one H200."]}